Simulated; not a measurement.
{"formula": "InN", "space_group": "P6_3mc", "property": "point defect", "of": {"defect": "N on In's site"}, "method": {"name": "HSE06 supercell at one k-point, with the atoms relaxed from where r²SCAN left them after a search in PBEsol, and corrected for its size, with r²SCAN's changes of energy in a larger supercell of 140 atoms", "program": "VASP 6.6.1, with our DFT code for the band gap and the permittivities, and pydefect 0.10.1 for the correction", "known_error": "This sort of defect wasn't checked systematically, but donors' levels deeper than 0.1 eV were 0.3 eV from measured ones on average, and anion vacancies' 0.5 eV; those tests had no larger supercell, no relaxation in the hybrid and no host whose gap r²SCAN closes."}, "notes": ["Only the nearest neighbours are listed, so longer bonds may be left out."], "caution": "Some of these results are doubtful; see the notes after them.", "structure": {"cell": {"a": 3.548, "c": 5.722}, "sites": [["In", "2b", "1/3", "2/3", 0], ["N", "2b", "1/3", "2/3", 0.3794]], "relaxed_in": "r²SCAN", "starting_structure": "a measured one from the Crystallography Open Database"}, "values": {"host_band_gap_eV": 0.67, "stable_charges": null, "transition_levels": [{"charges": "+1/0", "above_valence_band_eV": null, "below_conduction_band_eV": null}]}, "ground_state": {"method": "r²SCAN", "program": "our DFT code", "energy_above_hull_meV_per_atom": 0, "magnetic_order": "none"}, "notes_on_the_results": {"notes": ["Charges from +2 to 0 were calculated, in a supercell of 72 atoms whose images lie 10.6 Å apart. There, at one mean-value k-point, away from Γ, VASP relaxed ten defect structures with PBEsol, and then, with r²SCAN, the best at each charge that the defect held. A relaxation stops, often at its first step in the second functional, once it is predicted to gain under 4 meV more in the first or 8 meV in the second, and that gain is counted. One that runs out of steps may have up to 50 meV left. The size correction (after Kumagai and Oba) uses a static permittivity of 13.3 to 15.8 by axis, from our DFT code's perturbation theory with r²SCAN. That functional gives this crystal a direct gap of only 0.07 eV, so the permittivity is a rough one, from a coarse k-mesh that avoids the points of high symmetry.", "VASP then relaxed the perfect cell and three of the defect's structures in HSE06, on the same lattice. The perfect cell's atoms moved by up to 0.01 Å, which gained 0.00 eV, and the defect's structures were given the same moves beforehand. The valence-band top is the perfect cell's highest level, moved by r²SCAN's step from its k-point to the true top, and the gap of 0.7 eV is HSE06's by our DFT code.", "The study in r²SCAN has these doubts. A separate search, for the crystal's doping limits, found this defect lower in the first supercell, with a formation energy at the valence-band top of 4.35 eV at a charge of +3 and 4.62 eV at +2. So which charges are stable isn't settled, nor is any level or energy that this undercuts. The hybrid started only from its structures, so a level beside a charge of +3, +2, +1 and 0 isn't settled here either.", "With r²SCAN, VASP also relaxed the states that are stable or nearly so in a larger supercell, of 140 atoms whose images lie 13.6 Å apart, and corrected them likewise. That changed their energies by +0.05 eV at +1. HSE06 wasn't run in that cell, and its energies at those charges are given the same changes.", "As the Fermi level rises through the gap, the defect's charge seems to go from +1 to 0. (+1/0) isn't settled: at a charge of 0, a further electron may well be held like the one before it, but this method can't show by how much. It isn't known whether the defect can turn negative.", "Counting from the valence-band top, the study from r²SCAN's energies, in the same gap, has (+1/0) not settled. Not all of that study's levels are settled.", "At a charge of +1, with one unpaired electron, it has 3 N at 1.38 Å, where In had 4 N at 2.16 Å, and lies 0.7 Å off the site.", "At a charge of +2 it can rearrange, but the best such structure that was found misses being stable by 0.54 eV where it comes nearest: it has 4 N at 1.53 to 1.60 Å, where In had 4 N at 2.16 Å.", "The defect's own relaxation in HSE06 gained 0.01 eV at +2, 0.08 eV at +1 and 0.09 eV at 0. At a charge of +1 a carrier has a wide orbital, which in so small a cell gains up to 0.12 eV too much by exchange with itself, so it may be bound that much less.", "These further numbers aren't settled. By HSE06's own states, at +2, +1 and 0, (+1/0) lies 0.71 eV inside the conduction band. The energy of so spread an electron depends on the cell. At its one k-point, the perfect crystal's lowest empty level lies 1.37 eV above the conduction-band bottom, and the electron gains up to 0.12 eV by exchange with itself.", "The remaining notes are on the crystal's structure and ground state.", "In r²SCAN, a gap as narrow as this crystal's is often half the real one, or less."]}, "run_times": {"this_property": ["Our DFT code, r²SCAN single point, 2 runs (4 atoms): 3 s (196 k-points) and 9 s (4,332 k-points) on 4 vCPUs (AMD EPYC).", "Our DFT code, HSE06 single point with band energies, 2 runs (4 atoms, 320 k-points): 15 s (bands at 1 k-point) and 22 s (bands at 3 k-points) on 16 vCPUs (AMD EPYC).", "Our DFT code, r²SCAN single point with band energies (4 atoms, 320 k-points, bands at 4 k-points): 4 s on 4 vCPUs (AMD EPYC).", "Our DFT code, r²SCAN DFPT permittivity and Born charges with their ground state (4 atoms, 144 k-points): 38 s on 4 vCPUs (AMD EPYC).", "Our DFT code, r²SCAN DFPT Γ-point phonons with their ground state (4 atoms, 144 k-points): 2.7 min on 4 vCPUs (AMD EPYC).", "pydefect, finite-size charge corrections, 9 runs: 2 to 3 s each on 4 vCPUs (AMD EPYC), summing to 21 s.", "Its runs, timed or not, include those on the perfect crystal, and the semilocal search for the defect's structures."]}}